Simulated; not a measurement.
{"formula": "LiPm2IrO6", "space_group": "P2_1/c", "property": "band gap", "method": {"name": "HSE06, without phonons or spin–orbit coupling", "program": "our DFT code", "known_error": "In our one test on a magnet of a 4d or 5d metal HSE06's gap was about 2 eV wider than the measured one, and in 44 magnetic insulators of 3d metals it missed by 0.7 eV on average."}, "notes": ["Whether the gap is direct is judged in the zone of the magnetic cell, which is twice as large as the crystal's primitive cell and folds its bands.", "Real 4f levels can lie within the gap, and absorb light below it.", "Spin–orbit coupling, which is left out, may change this gap.", "An atomic sphere holds only a third to three quarters of a 4d or 5d ion's spin.", "The remaining notes are on the crystal's structure and ground state.", "Pm is calculated as trivalent, with its 4f electrons held in the core, so their moment and levels are left out. Its PAW file is pslibrary's, regenerated with an added f projector that was set by agreement with VASP.", "The ground state's values with spin–orbit coupling are our DFT code's without it, plus the changes that VASP finds in r²SCAN, since our DFT code can't add it with our PAW files that hold 4f electrons in the core.", "The magnetic orders were compared without spin–orbit coupling, which is strong on Ir, and can change which is lowest.", "r²SCAN can choose the wrong magnetic order, or give one to a crystal that really has none."], "caution": "Some of these results are doubtful; see the notes after them.", "values": {"band_gap_eV": 1.53, "gap_type": "direct", "least_direct_gap_eV": 1.53, "band_gap_with_spin_orbit_eV": null, "sizes_of_the_largest_moments_within_atomic_spheres_μB": {"Ir": 0.89, "O": 0.18}}, "structure": {"cell": {"a": 5.365, "b": 5.728, "c": 9.272, "beta": 123.45}, "sites": [["Li", "2a", 0, 0, 0], ["Pm", "4e", 0.2281, 0.073, 0.7455], ["Ir", "2d", 0.5, 0, 0.5], ["O", "4e", 0.1475, 0.1883, 0.4497], ["O", "4e", 0.2754, 0.7146, 0.45], ["O", "4e", 0.347, 0.0293, 0.2507]], "relaxed_in": "r²SCAN", "starting_structure": "a calculated one from the Alexandria database"}, "ground_state": {"method": "r²SCAN", "program": "our DFT code", "energy_above_hull_meV_per_atom": 0, "band_gap_eV": 0.33, "band_gap_with_spin_orbit_eV": 0.36, "magnetic_order_without_4f_moments": "antiferromagnetic"}, "notes_on_the_results": {"notes": ["HSE06 can hold up moments and open a false gap in a compound of a 4d or 5d metal that is really a metal, as many ruthenates and molybdates are.", "HSE06 with spin–orbit coupling isn't set up here for magnets. The change that the coupling makes in VASP's r²SCAN would leave a gap of 1.56 eV, but what it does to this partly filled shell there needn't hold in HSE06.", "The remaining notes are on the crystal's structure and ground state.", "The ground state's band edges weren't searched for again with spin–orbit coupling, so its gap with that may be too wide.", "By the formula's charges, its Ir has four 5d electrons, and in an octahedron spin–orbit coupling usually leaves such an ion with no moment (J = 0). So the real crystal may well have no moments on Ir, and no order of them. In our tests K₂OsBr₆ and Ba₂YIrO₆ kept their moments even with the coupling, though both are really non-magnetic (Warzanowski et al., doi:10.1103/PhysRevB.108.125120, 2023; and Hammerath et al., arXiv:1707.06027, 2017)."]}, "run_times": {"this_property": ["Our DFT code, HSE06 single point with band energies (40 atoms, 16 k-points, bands at 5 k-points, spin-polarised): 14 min on 16 vCPUs (AMD EPYC)."]}}